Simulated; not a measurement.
{"formula": "KGeO(PO4)", "space_group": "Pna2_1", "property": "point defect", "of": {"defect": "Ge vacancy", "site": ["Ge", "4a", 0.1294, 0.498, 0.5641]}, "method": {"name": "r²SCAN supercell at one k-point, searched from several starting structures in PBEsol, corrected for its size, and set against HSE06's band edges", "program": "VASP 6.6.1, with our DFT code for the band edges and the permittivity, and pydefect 0.10.1 for the correction"}, "notes": ["Each charge's spin was chosen at a k-point that splits degenerate levels, and in PBEsol unless another came close there, so a higher one may be the true one. Only the nearest neighbours are listed, so longer bonds may be left out.", "The remaining notes are on the crystal's structure and ground state.", "The gap in r²SCAN is typically 20 to 30% too narrow, by our tests."], "caution": "Some of these results are doubtful; see the notes after them.", "values": {"stable_charges": null, "transition_levels": null, "formation_energy_with_fermi_level_at_valence_band_top_eV": null, "formation_energy_with_fermi_level_in_mid_gap_eV": null}, "structure": {"cell": {"a": 12.619, "b": 6.305, "c": 10.069}, "sites": [["K", "4a", 0.1087, 0.1889, 0], ["K", "4a", 0.1192, 0.779, 0.253], ["Ge", "4a", 0.1294, 0.498, 0.5641], ["Ge", "4a", 0.2489, 0.754, 0.8131], ["P", "4a", 0.0024, 0.6668, 0.8144], ["P", "4a", 0.1799, 0.0037, 0.5623], ["O", "4a", 0.0141, 0.4831, 0.4336], ["O", "4a", 0.0172, 0.5262, 0.6899], ["O", "4a", 0.0986, 0.812, 0.837], ["O", "4a", 0.0957, 0.1933, 0.2912], ["O", "4a", 0.1098, 0.1961, 0.5934], ["O", "4a", 0.109, 0.8115, 0.5323], ["O", "4a", 0.2235, 0.4668, 0.4302], ["O", "4a", 0.2298, 0.5465, 0.6881], ["O", "4a", 0.243, 0.46, 0.1773], ["O", "4a", 0.2456, 0.5413, 0.9432]], "relaxed_in": "r²SCAN", "starting_structure": "a measured one from the Crystallography Open Database"}, "ground_state": {"method": "r²SCAN", "program": "our DFT code", "energy_above_hull_meV_per_atom": 0, "magnetic_order": "none"}, "notes_on_the_results": {"notes": ["Charges from +2 to −4 were calculated, in a supercell of 128 atoms whose images lie 11.9 Å apart. There, at one mean-value k-point, away from Γ, VASP relaxed 74 defect structures with PBEsol, and then, with r²SCAN, the best at each charge that the defect held. A relaxation stops, often at its first step in the second functional, once it is predicted to gain under 4 meV more in the first or 8 meV in the second, and that gain is counted. One that runs out of steps may have up to 50 meV left. The size correction (after Kumagai and Oba) uses a static permittivity of 7.8 to 8.9 by axis. Of two sites it is on the one that is lowest at a charge of −4, by 0.19 eV in PBEsol. Its other charges were started only there, and on another site its levels may differ.", "The band edges are HSE06's, by our DFT code, 5.6 eV apart. Aligned by the mean electrostatic potential, HSE06's valence-band top lies 0.88 eV below r²SCAN's, and its conduction-band bottom 0.38 eV above r²SCAN's, whose gap is 4.38 eV with the supercell's settings. Unless it is said below, a deep level stays put while those edges move, so its depth changes by that edge's shift.", "The defect's levels aren't settled, since at a charge of +1 a run didn't finish or didn't settle.", "The study goes on without counting those runs of the defect, so none of the numbers below is settled. That leaves no calculated state at a charge of +1, though one there may be stable. It may lie far lower, so any formation energy below may be far too high, and any charge beyond those that were calculated is a guess. As the Fermi level rises through the gap, the defect's charge goes from +2 to 0, then −1, then −3, then −4. (+2/0) isn't settled: at a charge of +1, a state that holds its electron may be missing. Whatever that state's energy, the charges +2 and 0 cross 0.61 eV above the valence-band top and 5.03 eV below the conduction-band bottom. The charge of 0 may not be stable at all, since the state at a charge of +1 may lie lower. (0/−1) lies 2.09 eV above the valence-band top and 3.55 eV below the conduction-band bottom. (−1/−3) lies 3.78 eV above the valence-band top and 1.86 eV below the conduction-band bottom. It takes more than one electron at once (negative U), and there the charge −2 lies 0.48 eV higher. (−3/−4) lies 4.26 eV above the valence-band top and 1.38 eV below the conduction-band bottom.", "At a charge of −4, one K atom nearby moves 1.5 Å towards the site, and then has 8 O at 2.64 to 3.01 Å and 1 P at 3.17 Å, while 2 other K atoms move 1.2 to 1.3 Å. At a charge of −3, with one unpaired electron and 90% of the atoms' spin on two O, one K atom nearby moves 1.4 Å towards the site, and then has 8 O at 2.67 to 3.07 Å and 1 P at 3.17 Å, while 2 other K atoms move 1.1 to 1.3 Å. At a charge of −1, with one unpaired electron and 94% of the atoms' spin on two O, one O atom nearby moves 1.6 Å, and then has 1 O at 1.33 Å, while one other O atom moves 0.8 Å. At a charge of 0, with two unpaired electrons and 84% of the atoms' spin on two O, one O atom nearby moves 1.5 Å, and then has 1 O at 1.25 Å, while 3 other O atoms move 0.8 Å. At a charge of +2, one O atom nearby moves 2.3 Å, into the empty site, and then has 2 O at 1.30 to 1.53 Å.", "Formation energy, not settled: 4.93 eV with the Fermi level in mid-gap (4.44 eV at the valence-band top and −2.99 eV at the conduction-band bottom), under the conditions of growth that favour the defect most, with a chemical potential, counted from the element at 0 K, of −3.45 eV for Ge, in equilibrium with O₂ gas at 1000 K and 1 bar and solid KPO₃ from the Materials Project. Under the conditions that favour it least, it costs 3.45 eV more. Where the energy is below zero, the defect would form until it had moved the Fermi level.", "At a charge of −3 the defect can capture a hole from the valence-band top, which frees 3.29 eV. Its luminescence isn't settled, since its levels aren't, so these numbers are only for information. The atoms then move, by 13.6 amu^½ Å in mass-weighted distance, and give 1.97 eV to phonons, so the emission peaks at 1.32 eV. Of that relaxation, 0.38 eV is the correction for the cell's size, mostly for the ions' polarisation beyond it. The motion and its forces are only those within the cell. By the forces that set off that motion, the phonons' mean energy is 24 meV, and so the Huang–Rhys factor is 81. That makes the band 0.52 eV wide at half its height in the cold, and 0.78 eV at 300 K. The two states' parabolas cross 0.22 eV up, which is the classical barrier to capture without light. Any error in HSE06's gap passes into these energies. This capture is at the level (−2/−3), 3.29 eV above the valence-band top and 2.35 eV below the conduction-band bottom. That isn't among the levels above, since the state at a charge of −2 misses being stable by 0.48 eV where it comes nearest. In that state, one O atom nearby moves 1.2 Å, and then has 1 O at 1.45 Å and 1 P at 1.61 Å, while one other O atom moves 0.6 Å.", "At a charge of +2 and −2 at least one starting structure didn't settle, or rearranged the whole cell, and is left out. At a charge of −2 or above, the vacancy's holes can bond the anions around it in many ways. So further starting structures brought those anions together, or moved one towards the empty site. The most promising new structures, if any, were also relaxed in r²SCAN, and count where it finds them clearly lower. A still lower one isn't ruled out.", "These further numbers aren't settled. With a calculated band mass of 0.48 free-electron masses, a hydrogen-like model would bind the electron at a charge of +1 by roughly 0.39 eV, though it doesn't hold for so tight an orbit."], "on_the_method": {"known_error": "This sort of defect wasn't checked systematically, but donors' levels deeper than 0.1 eV were 0.4 eV from measured ones on average, and anion vacancies' 0.6 eV; formation energies were 0.5 eV off for Schottky and Frenkel pairs, nearly all in halides, and a like calculation of neutral oxygen vacancies was 0.8 eV off."}}, "run_times": {"this_property": ["Our DFT code, r²SCAN single point (64 atoms, 12 k-points): 59 s on 4 vCPUs (Intel Xeon).", "Our DFT code, HSE06 single point (64 atoms, 12 k-points): 2.4 min on 32 vCPUs (AMD EPYC).", "Our DFT code, r²SCAN single point with band energies (64 atoms, 45 k-points, bands at 4 k-points): 45 s on 16 vCPUs (Intel Xeon).", "Our DFT code, r²SCAN DFPT Γ-point phonons, permittivity and Born charges with their ground state (64 atoms, 12 k-points, further k-points of its own for the field's response): 5.9 min on 16 vCPUs (Intel Xeon).", "pydefect, finite-size charge corrections, 63 runs: 2 to 3 s each on 4 vCPUs, summing to 2.2 min.", "Its runs, timed or not, include those on the perfect crystal, and any on an element, but not those behind its hull of competing phases."]}}